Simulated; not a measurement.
{"material": "Cu(001) on Sc₂O₃(110) (bixbyite structure)", "family": "metal films on oxides and halides", "design": {"metal": "Cu(001)", "substrate": "Sc2O3(110)"}, "interface": "Cu(001) on Sc₂O₃(110) (bixbyite structure)", "metal_structure": "fcc", "model": "A clean film on a clean face, at 0 K. It is strained to a common cell with at least six of its atoms to a layer, and never to a smaller one or a multiple of that, even where the two lattices match, so it usually meets the face at many different sites. The work of adhesion is the work to part them, or twice the metal's surface energy if that is less. The contact angle follows from it by the Young–Dupré equation.", "method": "r²SCAN+rVV10 with PAW at 450 eV, in the DFT code. The learned potential PET-MAD searched for the face's reconstruction and the film's placing, and DFT relaxed the lowest that it found, with the ceramic's lower half held and the film's outer layers rigid. There is no dipole correction. Each material's crystal and surface energy, and an insulator's band edges, were calculated once beforehand, and aren't among this design's timed runs.", "check_against_measurements": {"summary": "The work of adhesion was compared with published wetting, mostly read at second hand (Harding 1970, Ogino 1973, Li 1992, Gladkikh 2015, and others). Nearly all is of liquid drops, whose works were divided by 0.78, the median ratio of the liquids' measured tensions to the calculated surface energies. On 46 pairs, changes were 0.73 J/m² off, against 0.84 for predicting none, but changes of substrate alone were no better than predicting none, and Fe, Co and Ni on silica came out about 1 J/m² too low. So the least change is supported only for a change of metal. A single contact angle, fitted to all pairs, does better, at 0.60. Pairs that reacted in the laboratory were left out, though some are allowed here, such as Ti on MgO. The angle was not scored, and the height and the barrier are unchecked. Three pairs that were found later, on Y₂O₃ and BaTiO₃, were missed by 0.4 to 0.6 J/m², and leave those figures nearly as they are. Only 16 of the listed crystals were compared, so the rest are unchecked, as are films of Sb, Bi and compounds.", "properties": {"work of adhesion": {"bar": "missed, with an error in a change of 0.73 J/m² where at most 0.45 was allowed, and 73% of signs right where 80% were needed", "least_change_taken_as_resolved": "0.8 J/m²"}}, "failed": {"a work of adhesion's change between two substrates": "an error in a change of 0.68 J/m², against a bar of 0.45 and 0.60 for predicting no change"}}, "work_of_adhesion_J_per_m2": 1.1, "work_to_part_J_per_m2": 1.1, "work_to_part_before_sides_relax_J_per_m2": 1.44, "work_to_part_by_PET_MAD_J_per_m2": 0.81, "given_back_as_sides_relax_J_per_m2": {"film": 0.2, "ceramic": 0.14}, "contact_angle_degrees": 117, "metal_surface_energy_J_per_m2": 2.02, "ceramic_surface_energy_mean_of_both_faces_J_per_m2": 1.65, "first_layer_above_highest_ceramic_atom_angstrom": 1.9, "first_layer_to_nearest_ceramic_atom": {"Cu–Sc": {"least_angstrom": 2.62, "mean_angstrom": 2.94, "film_atoms": 21, "film_atoms_near_the_least": 15, "near_means_within_angstrom": 0.35}, "Cu–O": {"least_angstrom": 1.99, "mean_angstrom": 2.61, "film_atoms": 21, "film_atoms_near_the_least": 8, "near_means_within_angstrom": 0.35}}, "in_the_top_angstrom_of_a_cell_of_the_bare_face": "6 O and 4 Sc", "area_angstrom2": 136.2, "film_principal_strains": [0.068, -0.0423], "angle_as_laid_between_film_shortest_in_plane_bond_and_face_shortest_repeat_degrees": 0.0, "k_mesh": [3, 2, 1], "electron_barrier_with_HSE06_edges_eV": 2.2, "ceramic_HSE06_gap_on_its_mesh_eV": 5.7, "barrier_range_over_the_middle_atoms_eV": 0.31, "barrier_definition": "The bulk's HSE06 conduction edge, lined up on the electrostatic potential at the slab's middle atoms, less the slab's r²SCAN+rVV10 Fermi level. The range is the span of those atoms' line-ups. That span is between single sites of a thin, relaxed slab, and isn't the mean's error. In 173 test designs the innermost atoms alone moved the mean by at most about 0.25 eV.", "bulk_HSE06_and_r2SCAN_edges_seconds_on_16_CPUs": 738, "structure_relaxed_by_PET_MAD": {"cell_angstrom": [[8.498, 0.0, 0.0], [2.833, 16.025, 0.0], [0.0, 0.0, 30.963]], "elements": ["Sc", "Sc", "O", "O", "O", "O", "O", "O", "Sc", "Sc", "Sc", "Sc", "O", "O", "O", "O", "O", "O", "Sc", "Sc", "O", "O", "Sc", "Sc", "O", "O", "O", "O", "Sc", "Sc", "Sc", "Sc", "O", "O", "O", "O", "Sc", "Sc", "O", "O", "Sc", "Sc", "O", "O", "O", "O", "O", "O", "Sc", "Sc", "Sc", "Sc", "O", "O", "O", "O", "O", "O", "Sc", "Sc", "O", "O", "Sc", "Sc", "O", "O", "O", "O", "Sc", "Sc", "Sc", "Sc", "O", "O", "O", "O", "Sc", "Sc", "O", "O", "Sc", "Sc", "O", "O", "O", "O", "O", "O", "Sc", "Sc", "Sc", "Sc", "O", "O", "O", "O", "O", "O", "Sc", "Sc", "O", "O", "Sc", "Sc", "O", "O", "O", "O", "Sc", "Sc", "Sc", "Sc", "O", "O", "O", "O", "Sc", "Sc", "O", "O", "Sc", "Sc", "O", "O", "O", "O", "O", "O", "Sc", "Sc", "Sc", "Sc", "O", "O", "O", "O", "O", "O", "Sc", "Sc", "O", "O", "Sc", "Sc", "O", "O", "O", "O", "Sc", "Sc", "Sc", "Sc", "O", "O", "O", "O", "Sc", "Sc", "O", "O", "Cu", "Cu", "Cu", "Cu", "Cu", "Cu", "Cu", "Cu", "Cu", "Cu", "Cu", "Cu", "Cu", "Cu", "Cu", "Cu", "Cu", "Cu", "Cu", "Cu", "Cu", "Cu", "Cu", "Cu", "Cu", "Cu", "Cu", "Cu", "Cu", "Cu", "Cu", "Cu", "Cu", "Cu", "Cu", "Cu", "Cu", "Cu", "Cu", "Cu", "Cu", "Cu", "Cu", "Cu", "Cu", "Cu", "Cu", "Cu", "Cu", "Cu", "Cu", "Cu", "Cu", "Cu", "Cu", "Cu", "Cu", "Cu", "Cu", "Cu", "Cu", "Cu", "Cu", "Cu", "Cu", "Cu", "Cu", "Cu", "Cu", "Cu", "Cu", "Cu", "Cu", "Cu", "Cu", "Cu", "Cu", "Cu", "Cu", "Cu", "Cu", "Cu", "Cu", "Cu"], "positions_angstrom": [[1.056, 5.086, 5.617], [6.721, 13.098, 5.617], [5.356, 1.201, 5.5], [2.523, 9.213, 5.5], [4.778, 6.732, 5.508], [10.444, 14.744, 5.508], [8.932, 7.026, 5.58], [6.099, 15.039, 5.58], [4.031, 2.662, 5.794], [9.697, 10.674, 5.794], [6.845, 6.725, 5.796], [4.013, 14.737, 5.796], [0.856, 0.672, 5.874], [6.522, 8.684, 5.874], [7.66, 4.728, 5.83], [4.827, 12.741, 5.83], [2.112, 3.327, 5.669], [7.778, 11.339, 5.669], [7.277, 0.722, 5.96], [4.444, 8.734, 5.96], [4.845, 3.979, 7.0], [10.511, 11.991, 7.0], [1.596, 7.855, 7.01], [7.261, 15.867, 7.01], [2.138, 5.746, 7.156], [7.804, 13.758, 7.156], [7.808, 2.316, 7.304], [4.976, 10.328, 7.304], [4.238, 5.977, 7.326], [9.903, 13.99, 7.326], [1.361, 2.012, 7.245], [7.027, 10.024, 7.245], [3.474, 1.665, 7.42], [9.14, 9.677, 7.42], [6.303, 6.198, 7.683], [3.47, 14.211, 7.683], [6.873, 4.112, 7.621], [4.04, 12.124, 7.621], [3.655, 7.965, 7.674], [9.321, 15.977, 7.674], [4.021, 3.147, 8.888], [9.687, 11.16, 8.888], [0.818, 0.73, 8.933], [6.483, 8.743, 8.933], [9.319, 7.304, 8.915], [6.487, 15.316, 8.915], [1.894, 3.238, 8.996], [7.559, 11.25, 8.996], [1.614, 5.288, 9.134], [7.28, 13.3, 9.134], [7.296, 1.279, 9.107], [4.464, 9.291, 9.107], [8.089, 4.862, 9.195], [5.256, 12.874, 9.195], [3.776, 5.174, 9.267], [9.442, 13.186, 9.267], [6.062, 3.002, 9.269], [3.229, 11.015, 9.269], [7.292, 6.878, 9.362], [4.459, 14.89, 9.362], [6.336, 0.096, 10.507], [3.503, 8.108, 10.507], [1.61, 1.864, 10.559], [7.275, 9.876, 10.559], [3.761, 2.042, 10.587], [9.427, 10.054, 10.587], [6.078, 5.863, 10.77], [3.245, 13.876, 10.77], [7.081, 16.023, 10.808], [9.914, 8.01, 10.808], [7.076, 4.009, 10.836], [4.243, 12.021, 10.836], [8.086, 2.149, 10.91], [5.254, 10.161, 10.91], [1.897, 5.97, 11.083], [7.562, 13.982, 11.083], [4.046, 6.153, 11.085], [9.712, 14.165, 11.085], [7.829, 7.912, 11.157], [4.996, 15.924, 11.157], [6.88, 1.151, 12.322], [4.045, 9.154, 12.304], [8.083, 4.979, 12.429], [5.242, 13.011, 12.44], [1.896, 2.798, 12.438], [7.554, 10.846, 12.407], [6.074, 3.129, 12.496], [3.233, 11.157, 12.482], [6.883, 6.714, 12.554], [4.049, 14.743, 12.57], [4.04, 2.711, 12.586], [9.706, 10.738, 12.562], [3.756, 4.766, 12.671], [9.421, 12.799, 12.691], [4.84, 0.718, 12.75], [2.013, 8.744, 12.727], [4.846, 7.283, 12.739], [10.512, 15.298, 12.755], [1.613, 4.864, 12.832], [7.277, 12.887, 12.812], [4.873, 16.001, 14.044], [7.71, 7.996, 13.985], [7.271, 3.852, 14.064], [4.417, 11.867, 14.044], [7.801, 1.771, 14.102], [4.979, 9.801, 14.046], [2.164, 6.334, 14.262], [7.805, 14.337, 14.272], [1.406, 2.006, 14.299], [7.074, 9.989, 14.246], [4.247, 6.001, 14.284], [9.902, 14.039, 14.307], [6.329, 5.664, 14.373], [3.487, 13.692, 14.412], [3.502, 2.228, 14.618], [9.155, 10.27, 14.554], [4.049, 0.158, 14.556], [9.717, 8.161, 14.518], [0.822, 4.012, 14.664], [6.466, 12.004, 14.668], [6.869, 7.124, 15.784], [4.032, 15.145, 15.832], [3.642, 4.74, 15.961], [9.246, 12.798, 16.009], [6.44, 3.256, 15.93], [3.62, 11.287, 15.886], [4.739, 7.247, 15.894], [10.408, 15.252, 15.962], [7.258, 1.274, 16.108], [4.432, 9.268, 16.026], [1.632, 5.296, 16.105], [7.229, 13.235, 16.032], [5.211, 0.857, 16.24], [2.386, 8.898, 16.145], [0.902, 1.184, 16.196], [6.577, 9.197, 16.129], [8.93, 7.009, 16.248], [6.105, 14.968, 16.301], [4.394, 2.849, 16.445], [10.049, 10.873, 16.349], [9.201, 4.11, 17.459], [6.378, 12.148, 17.583], [4.515, 5.855, 17.476], [10.176, 13.854, 17.527], [6.571, 6.004, 17.445], [3.74, 14.037, 17.585], [3.179, 1.766, 17.793], [8.841, 9.832, 17.612], [7.099, 4.076, 17.677], [4.215, 11.968, 17.707], [6.999, 16.02, 17.751], [9.867, 8.045, 17.676], [2.638, 6.483, 17.943], [8.466, 14.621, 18.282], [7.621, 1.996, 18.106], [4.791, 9.943, 17.972], [1.167, 2.238, 17.877], [6.872, 10.198, 17.833], [4.998, 3.953, 18.178], [2.187, 11.914, 18.116], [13.42, 9.796, 19.994], [10.892, 8.989, 20.252], [8.368, 8.243, 20.227], [14.331, 7.454, 20.143], [12.5, 12.087, 20.403], [10.08, 11.346, 19.951], [16.093, 10.574, 20.37], [14.766, 15.036, 20.292], [12.601, 14.488, 19.532], [8.505, 13.312, 19.892], [14.724, 12.577, 19.714], [13.744, 17.266, 20.142], [11.192, 16.503, 20.069], [17.199, 15.764, 20.088], [15.482, 20.327, 19.999], [12.88, 19.637, 20.296], [10.344, 18.796, 20.112], [16.253, 18.019, 20.149], [11.618, 6.644, 19.935], [11.94, 21.91, 20.154], [17.995, 21.173, 20.258], [15.121, 8.958, 21.89], [12.624, 8.163, 21.815], [10.068, 7.405, 21.887], [7.512, 6.678, 21.925], [14.339, 11.248, 21.888], [11.802, 10.457, 21.945], [9.31, 9.762, 21.916], [16.237, 14.292, 21.988], [13.648, 13.549, 21.876], [10.91, 12.776, 21.94], [8.522, 12.052, 21.926], [15.426, 16.608, 21.94], [12.761, 15.749, 21.805], [10.276, 15.036, 21.846], [17.108, 19.599, 21.889], [14.586, 18.89, 21.877], [11.997, 18.054, 21.893], [9.444, 17.303, 21.862], [16.214, 21.904, 21.82], [13.803, 21.197, 21.858], [11.146, 20.362, 21.9], [13.528, 9.712, 23.683], [10.965, 8.95, 23.683], [8.402, 8.186, 23.683], [14.337, 7.423, 23.683], [12.719, 12.002, 23.683], [10.156, 11.239, 23.683], [16.091, 10.476, 23.683], [14.472, 15.054, 23.683], [11.909, 14.291, 23.683], [9.346, 13.528, 23.683], [15.282, 12.765, 23.683], [13.663, 17.343, 23.683], [11.1, 16.58, 23.683], [17.035, 15.817, 23.683], [15.416, 20.396, 23.683], [12.854, 19.632, 23.683], [10.29, 18.87, 23.683], [16.226, 18.106, 23.683], [11.774, 6.66, 23.683], [12.044, 21.922, 23.683], [17.98, 21.159, 23.683], [15.214, 8.949, 25.463], [12.651, 8.186, 25.463], [10.088, 7.423, 25.463], [7.525, 6.66, 25.463], [14.405, 11.239, 25.463], [11.842, 10.476, 25.463], [9.279, 9.712, 25.463], [16.158, 14.291, 25.463], [13.596, 13.528, 25.463], [11.032, 12.765, 25.463], [8.47, 12.002, 25.463], [15.349, 16.58, 25.463], [12.786, 15.817, 25.463], [10.223, 15.054, 25.463], [17.103, 19.632, 25.463], [14.54, 18.869, 25.463], [11.977, 18.106, 25.463], [9.414, 17.343, 25.463], [16.293, 21.922, 25.463], [13.73, 21.159, 25.463], [11.167, 20.396, 25.463]]}, "structure_relaxed_by_DFT": {"cell_angstrom": [[8.498, 0.0, 0.0], [2.833, 16.025, 0.0], [0.0, 0.0, 30.963]], "elements": ["Sc", "Sc", "O", "O", "O", "O", "O", "O", "Sc", "Sc", "Sc", "Sc", "O", "O", "O", "O", "O", "O", "Sc", "Sc", "O", "O", "Sc", "Sc", "O", "O", "O", "O", "Sc", "Sc", "Sc", "Sc", "O", "O", "O", "O", "Sc", "Sc", "O", "O", "Sc", "Sc", "O", "O", "O", "O", "O", "O", "Sc", "Sc", "Sc", "Sc", "O", "O", "O", "O", "O", "O", "Sc", "Sc", "O", "O", "Sc", "Sc", "O", "O", "O", "O", "Sc", "Sc", "Sc", "Sc", "O", "O", "O", "O", "Sc", "Sc", "O", "O", "Sc", "Sc", "O", "O", "O", "O", "O", "O", "Sc", "Sc", "Sc", "Sc", "O", "O", "O", "O", "O", "O", "Sc", "Sc", "O", "O", "Sc", "Sc", "O", "O", "O", "O", "Sc", "Sc", "Sc", "Sc", "O", "O", "O", "O", "Sc", "Sc", "O", "O", "Sc", "Sc", "O", "O", "O", "O", "O", "O", "Sc", "Sc", "Sc", "Sc", "O", "O", "O", "O", "O", "O", "Sc", "Sc", "O", "O", "Sc", "Sc", "O", "O", "O", "O", "Sc", "Sc", "Sc", "Sc", "O", "O", "O", "O", "Sc", "Sc", "O", "O", "Cu", "Cu", "Cu", "Cu", "Cu", "Cu", "Cu", "Cu", "Cu", "Cu", "Cu", "Cu", "Cu", "Cu", "Cu", "Cu", "Cu", "Cu", "Cu", "Cu", "Cu", "Cu", "Cu", "Cu", "Cu", "Cu", "Cu", "Cu", "Cu", "Cu", "Cu", "Cu", "Cu", "Cu", "Cu", "Cu", "Cu", "Cu", "Cu", "Cu", "Cu", "Cu", "Cu", "Cu", "Cu", "Cu", "Cu", "Cu", "Cu", "Cu", "Cu", "Cu", "Cu", "Cu", "Cu", "Cu", "Cu", "Cu", "Cu", "Cu", "Cu", "Cu", "Cu", "Cu", "Cu", "Cu", "Cu", "Cu", "Cu", "Cu", "Cu", "Cu", "Cu", "Cu", "Cu", "Cu", "Cu", "Cu", "Cu", "Cu", "Cu", "Cu", "Cu", "Cu"], "positions_angstrom": [[1.056, 5.086, 5.617], [6.721, 13.098, 5.617], [5.356, 1.201, 5.5], [2.523, 9.213, 5.5], [4.778, 6.732, 5.508], [10.444, 14.744, 5.508], [8.932, 7.026, 5.58], [6.099, 15.039, 5.58], [4.031, 2.662, 5.794], [9.697, 10.674, 5.794], [6.845, 6.725, 5.796], [4.013, 14.737, 5.796], [0.856, 0.672, 5.874], [6.522, 8.684, 5.874], [7.66, 4.728, 5.83], [4.827, 12.741, 5.83], [2.112, 3.327, 5.669], [7.778, 11.339, 5.669], [7.277, 0.722, 5.96], [4.444, 8.734, 5.96], [4.845, 3.979, 7.0], [10.511, 11.991, 7.0], [1.596, 7.855, 7.01], [7.261, 15.867, 7.01], [2.138, 5.746, 7.156], [7.804, 13.758, 7.156], [7.808, 2.316, 7.304], [4.976, 10.328, 7.304], [4.238, 5.977, 7.326], [9.903, 13.99, 7.326], [1.361, 2.012, 7.245], [7.027, 10.024, 7.245], [3.474, 1.665, 7.42], [9.14, 9.677, 7.42], [6.303, 6.198, 7.683], [3.47, 14.211, 7.683], [6.873, 4.112, 7.621], [4.04, 12.124, 7.621], [3.655, 7.965, 7.674], [9.321, 15.977, 7.674], [4.021, 3.147, 8.888], [9.687, 11.16, 8.888], [0.818, 0.73, 8.933], [6.483, 8.743, 8.933], [9.319, 7.304, 8.915], [6.487, 15.316, 8.915], [1.894, 3.238, 8.996], [7.559, 11.25, 8.996], [1.614, 5.288, 9.134], [7.28, 13.3, 9.134], [7.296, 1.279, 9.107], [4.464, 9.291, 9.107], [8.089, 4.862, 9.195], [5.256, 12.874, 9.195], [3.776, 5.174, 9.267], [9.442, 13.186, 9.267], [6.062, 3.002, 9.269], [3.229, 11.015, 9.269], [7.292, 6.878, 9.362], [4.459, 14.89, 9.362], [6.336, 0.096, 10.507], [3.503, 8.108, 10.507], [1.61, 1.864, 10.559], [7.275, 9.876, 10.559], [3.761, 2.042, 10.587], [9.427, 10.054, 10.587], [6.078, 5.863, 10.77], [3.245, 13.876, 10.77], [7.081, 16.023, 10.808], [9.914, 8.01, 10.808], [7.076, 4.009, 10.836], [4.243, 12.021, 10.836], [8.086, 2.149, 10.91], [5.254, 10.161, 10.91], [1.897, 5.97, 11.083], [7.562, 13.982, 11.083], [4.046, 6.153, 11.085], [9.712, 14.165, 11.085], [7.829, 7.912, 11.157], [4.996, 15.924, 11.157], [6.876, 1.146, 12.321], [4.043, 9.156, 12.309], [8.091, 4.982, 12.406], [5.26, 13.011, 12.42], [1.893, 2.801, 12.417], [7.556, 10.846, 12.398], [6.071, 3.131, 12.48], [3.238, 11.16, 12.474], [6.881, 6.711, 12.559], [4.05, 14.735, 12.573], [4.039, 2.708, 12.585], [9.71, 10.736, 12.566], [3.762, 4.761, 12.653], [9.429, 12.794, 12.671], [4.842, 0.711, 12.733], [2.018, 8.734, 12.714], [4.846, 7.282, 12.73], [10.517, 15.298, 12.739], [1.616, 4.861, 12.834], [7.287, 12.888, 12.843], [4.866, 16.007, 14.007], [7.707, 7.995, 13.963], [7.284, 3.846, 14.052], [4.457, 11.867, 14.043], [7.813, 1.765, 14.066], [4.998, 9.797, 14.021], [2.17, 6.329, 14.241], [7.832, 14.348, 14.276], [1.409, 2.0, 14.284], [7.084, 10.003, 14.254], [4.248, 5.993, 14.282], [9.915, 14.028, 14.3], [6.332, 5.654, 14.35], [3.503, 13.685, 14.39], [3.499, 2.226, 14.581], [9.165, 10.246, 14.529], [4.043, 0.148, 14.55], [9.712, 8.15, 14.514], [0.825, 4.006, 14.642], [6.496, 12.014, 14.673], [6.867, 7.121, 15.769], [4.032, 15.142, 15.817], [3.655, 4.73, 15.917], [9.321, 12.746, 15.914], [6.452, 3.249, 15.881], [3.638, 11.273, 15.85], [4.74, 7.237, 15.873], [10.408, 15.242, 15.942], [7.263, 1.266, 16.08], [4.441, 9.259, 16.009], [1.647, 5.3, 16.112], [7.301, 13.291, 16.117], [5.226, 0.848, 16.192], [2.401, 8.871, 16.12], [0.898, 1.174, 16.159], [6.574, 9.182, 16.109], [8.923, 7.002, 16.211], [6.078, 14.995, 16.248], [4.402, 2.843, 16.406], [10.076, 10.843, 16.326], [9.205, 4.086, 17.415], [6.365, 12.117, 17.537], [4.52, 5.84, 17.457], [10.169, 13.811, 17.483], [6.579, 5.981, 17.402], [3.747, 14.018, 17.55], [3.173, 1.772, 17.682], [8.833, 9.81, 17.55], [7.108, 4.056, 17.638], [4.242, 11.971, 17.663], [7.009, 16.014, 17.711], [9.859, 8.025, 17.66], [2.613, 6.437, 17.863], [8.258, 14.337, 17.898], [7.606, 1.988, 18.044], [4.781, 9.929, 17.935], [1.17, 2.212, 17.85], [6.869, 10.181, 17.821], [4.999, 3.93, 18.128], [2.197, 11.883, 18.078], [13.396, 9.752, 19.933], [10.88, 9.009, 20.163], [8.347, 8.241, 20.157], [14.328, 7.429, 20.056], [12.497, 12.054, 20.314], [10.051, 11.375, 19.886], [16.094, 10.56, 20.309], [14.738, 15.044, 20.201], [12.549, 14.455, 19.512], [8.459, 13.442, 19.749], [14.736, 12.567, 19.694], [13.712, 17.266, 20.107], [11.152, 16.48, 20.0], [17.14, 15.82, 20.124], [15.486, 20.358, 19.941], [12.881, 19.647, 20.214], [10.322, 18.79, 20.043], [16.227, 18.039, 20.066], [11.648, 6.68, 19.867], [11.963, 21.934, 20.1], [18.011, 21.175, 20.174], [15.108, 8.951, 21.79], [12.613, 8.164, 21.73], [10.069, 7.426, 21.794], [7.503, 6.678, 21.836], [14.328, 11.241, 21.795], [11.792, 10.455, 21.852], [9.306, 9.777, 21.83], [16.203, 14.289, 21.889], [13.619, 13.544, 21.777], [10.918, 12.782, 21.835], [8.525, 12.088, 21.785], [15.394, 16.613, 21.856], [12.739, 15.745, 21.729], [10.25, 15.019, 21.734], [17.102, 19.607, 21.79], [14.582, 18.901, 21.783], [11.989, 18.054, 21.79], [9.456, 17.331, 21.803], [16.23, 21.914, 21.738], [13.796, 21.204, 21.762], [11.142, 20.364, 21.8], [13.521, 9.715, 23.559], [10.958, 8.952, 23.559], [8.395, 8.189, 23.559], [14.33, 7.426, 23.559], [12.712, 12.004, 23.559], [10.149, 11.241, 23.559], [16.084, 10.478, 23.559], [14.465, 15.057, 23.559], [11.902, 14.294, 23.559], [9.339, 13.53, 23.559], [15.275, 12.767, 23.559], [13.656, 17.346, 23.559], [11.093, 16.583, 23.559], [17.028, 15.82, 23.559], [15.41, 20.398, 23.559], [12.847, 19.635, 23.559], [10.284, 18.872, 23.559], [16.219, 18.109, 23.559], [11.768, 6.663, 23.559], [12.037, 21.924, 23.559], [17.973, 21.161, 23.559], [15.207, 8.952, 25.339], [12.644, 8.189, 25.339], [10.081, 7.426, 25.339], [7.518, 6.663, 25.339], [14.398, 11.241, 25.339], [11.835, 10.478, 25.339], [9.272, 9.715, 25.339], [16.152, 14.294, 25.339], [13.589, 13.53, 25.339], [11.026, 12.767, 25.339], [8.463, 12.004, 25.339], [15.342, 16.583, 25.339], [12.779, 15.82, 25.339], [10.216, 15.056, 25.339], [17.096, 19.635, 25.339], [14.533, 18.872, 25.339], [11.97, 18.109, 25.339], [9.407, 17.346, 25.339], [16.287, 21.924, 25.339], [13.724, 21.161, 25.339], [11.161, 20.398, 25.339]]}, "run_times": ["search of a film's placings with PET-MAD (244 atoms): 451 s on 16 vCPUs (AMD EPYC).", "r²SCAN+rVV10 relaxation of a slab (244 atoms): 2,483 s on 60 vCPUs (Intel Xeon).", "r²SCAN+rVV10 relaxation of a slab, 4 runs (84 to 160 atoms): 143 to 1,579 s each on 16 vCPUs (AMD EPYC).", "r²SCAN+rVV10 levels of a slab (244 atoms): 227 s on 60 vCPUs (Intel Xeon)."]}